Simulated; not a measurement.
{"material": "amorphous Al₅₈Sr₂₈Si₁₄ oxynitride with 47% N", "family": "silicate glasses and oxynitrides", "design": {"base": "Al", "second": "Si", "second_percent": 14, "third": "Sr", "third_percent": 28, "fourth": null, "fourth_percent": 0, "nitrogen": 47}, "nominal_atomic_percent": {"Al": 26.88, "N": 25.22, "O": 28.44, "Si": 6.49, "Sr": 12.98}, "method": "One cell of this glass, which learned potentials quenched from the melt and DFT then relaxed. One cell's values scatter about the glass's. Springs kept the hot anions from pairing. So fast a quench leaves more disorder than a real glass has, and the composition may really crystallise or unmix. VASP then calculated the cells in r²SCAN+rVV10 at one k-point, without spin. A cell counts as relaxed if no force is over 0.15 eV/Å. A learned potential proposes how the ions follow a strain or a field, and directions in which it slides are pinned. That can leave one cell's modulus a fifth too high. The moduli are Voigt's averages, an upper bound. Neighbours are counted within 1.32 times the cation's usual distance to its three nearest anions, and their means are over the cations. The mean bond length averages each kind of bond's median. The formation energy is from the elements' crystals and molecules, whose runs had their own cutoff and k-meshes, with no correction. The electrons' responses are plain r²SCAN's. The spectrum is of independent electrons on a finer mesh, with the empty bands raised by HSE06's shift. Tauc's line is fitted where α is 30,000 to 200,000 per cm, and no gap is given where it ends well below the cells' lowest transitions. The index is at 633 nm, from ε∞ in a finite field, with that spectrum's dispersion.", "check_against_measurements": {"summary": "Against measurements on dense films and bulk glasses of oxides and oxynitrides, this method's mean error, and its root-mean-square error in a change, were: density 1% low and 5% (45 cases); Young's modulus 18% low and 21% (29 cases); index 1% high and 3% (34 cases); dielectric constant κ 3% low and 37% (76 cases); Tauc gap 13% low and 23% (31 cases, and 1 with no value). Over amorphous materials of all sorts, they were 1% high and 2% for 50 bond lengths, and 1% high and 13% for 53 coordination numbers. No formation energy or thermal conductivity was compared.", "properties": {"density": {"bar": "met", "least_change_taken_as_resolved": "12%"}, "Young's modulus": {"bar": "missed, with an error in a change of 21% (23% among films), against a bar of 11% and 64% for predicting no change", "least_change_taken_as_resolved": "26%"}, "refractive index": {"bar": "missed, with an error in a change of 4.1% among films, against a bar of 3.5% and 19% for predicting no change", "least_change_taken_as_resolved": "7%"}, "dielectric constant κ": {"bar": "missed, with an error in a change of 37% (45% among films), against a bar of 15% and 90% for predicting no change", "least_change_taken_as_resolved": "45%"}, "Tauc gap": {"bar": "missed, with an error in a change of 23%, against a bar of 9% and 39% for predicting no change", "least_change_taken_as_resolved": "26%"}, "mean bond length": {"bar": "missed, with an error in a change of 2.7% among films, against a bar of 2% and 22% for predicting no change", "least_change_taken_as_resolved": "4%"}, "mean coordination number": {"bar": "missed, with an error in a change of 13% (15% among films), against a bar of 10% and 69% for predicting no change", "least_change_taken_as_resolved": "17%"}}}, "atoms_in_the_cell": {"Al": 28, "N": 26, "O": 30, "Si": 7, "Sr": 13}, "density_g_per_cm3": 3.453, "youngs_modulus_gpa": 121.534, "mean_coordination": 4.708, "mean_bond_length_angstrom": 2.118, "formation_energy_ev_per_atom": -2.265, "bulk_modulus_gpa": 96.341, "shear_modulus_gpa": 47.115, "failures": [], "structure_from_the_learned_potential": {"cubic_cell_side_angstrom": 11.228, "positions_angstrom": {"Al": [[2.725, 1.135, 0.855], [2.615, 3.04, 9.382], [8.61, 2.076, 9.099], [3.473, 3.459, 3.629], [4.025, 0.399, 9.13], [9.353, 11.138, 10.4], [6.028, 8.692, 2.895], [1.069, 10.643, 10.477], [5.236, 5.565, 3.694], [10.853, 4.557, 10.079], [9.571, 1.928, 5.456], [4.097, 2.146, 6.47], [8.444, 1.907, 1.233], [8.307, 7.835, 7.324], [3.227, 9.456, 2.527], [6.274, 1.22, 7.223], [1.559, 3.289, 6.149], [1.672, 4.995, 8.139], [5.303, 2.773, 9.266], [11.173, 1.743, 10.903], [4.761, 5.389, 9.564], [7.528, 10.018, 1.351], [4.866, 10.325, 0.394], [2.531, 6.296, 2.278], [5.625, 6.452, 6.494], [2.773, 6.22, 5.254], [4.999, 7.405, 1.087], [10.781, 2.676, 7.648]], "N": [[9.771, 3.566, 8.912], [4.52, 0.556, 7.396], [7.694, 9.435, 3.082], [3.322, 7.828, 1.645], [0.955, 0.57, 0.744], [1.06, 3.292, 10.775], [2.815, 2.702, 1.956], [6.889, 2.331, 8.572], [3.335, 5.361, 3.704], [6.253, 5.209, 5.247], [5.808, 2.252, 5.739], [3.68, 10.974, 1.512], [8.095, 3.025, 4.497], [9.456, 5.187, 2.992], [9.265, 9.38, 7.438], [1.37, 3.098, 7.992], [9.509, 1.251, 7.267], [0.673, 6.703, 2.431], [6.002, 6.782, 2.562], [11.001, 3.075, 5.735], [2.854, 2.591, 5.121], [5.994, 9.035, 0.924], [1.012, 8.944, 9.863], [3.778, 1.885, 10.328], [9.274, 1.685, 10.924], [10.203, 5.593, 0.253]], "O": [[10.019, 0.506, 4.487], [9.046, 6.526, 6.408], [1.856, 5.152, 6.373], [2.441, 10.903, 9.313], [10.961, 0.298, 9.698], [7.296, 11.129, 6.63], [7.634, 3.462, 1.721], [9.662, 2.341, 2.459], [6.627, 7.931, 6.62], [8.046, 7.103, 8.967], [0.538, 4.112, 2.099], [0.43, 5.814, 9.021], [1.486, 7.355, 4.907], [4.09, 3.174, 8.01], [8.193, 11.208, 9.128], [2.614, 5.177, 0.896], [4.098, 7.037, 5.938], [5.349, 3.627, 3.444], [5.574, 5.854, 8.124], [3.016, 4.989, 9.325], [4.627, 9.431, 3.725], [7.249, 0.623, 1.526], [3.53, 8.442, 8.802], [5.044, 6.662, 10.747], [9.023, 9.891, 0.351], [5.202, 10.659, 9.995], [10.482, 8.374, 4.079], [1.885, 9.531, 7.103], [1.507, 9.384, 3.205], [5.653, 4.104, 10.4]], "Si": [[8.656, 10.927, 7.552], [10.749, 5.479, 1.856], [1.792, 3.79, 1.059], [0.736, 7.952, 3.587], [8.767, 3.64, 3.022], [6.445, 3.526, 4.89], [2.176, 9.33, 8.667]], "Sr": [[4.165, 9.454, 6.19], [0.682, 1.89, 3.389], [10.793, 5.58, 5.259], [5.348, 2.588, 1.147], [5.952, 8.43, 9.218], [10.256, 10.243, 2.557], [8.203, 7.183, 4.205], [2.306, 7.057, 10.598], [10.149, 7.755, 9.851], [11.117, 9.93, 6.0], [7.078, 0.331, 4.216], [7.625, 5.573, 0.451], [7.859, 4.823, 7.782]]}}, "structure_relaxed_by_dft": {"cubic_cell_side_angstrom": 11.218, "positions_angstrom": {"Al": [[2.725, 1.135, 0.841], [2.611, 3.037, 9.366], [8.595, 2.056, 9.089], [3.472, 3.446, 3.624], [4.02, 0.393, 9.128], [9.344, 11.126, 10.392], [6.027, 8.684, 2.891], [1.052, 10.637, 10.467], [5.233, 5.554, 3.694], [10.844, 4.551, 10.072], [9.554, 1.931, 5.444], [4.088, 2.139, 6.471], [8.44, 1.91, 1.231], [8.315, 7.821, 7.333], [3.221, 9.457, 2.523], [6.26, 1.207, 7.223], [1.553, 3.289, 6.143], [1.666, 5.0, 8.127], [5.29, 2.774, 9.269], [11.161, 1.745, 10.894], [4.749, 5.398, 9.558], [7.522, 10.006, 1.342], [4.865, 10.311, 0.395], [2.53, 6.292, 2.277], [5.628, 6.447, 6.487], [2.78, 6.22, 5.248], [4.993, 7.398, 1.089], [10.763, 2.676, 7.64]], "N": [[9.756, 3.553, 8.917], [4.509, 0.548, 7.39], [7.701, 9.422, 3.074], [3.313, 7.827, 1.639], [0.952, 0.57, 0.74], [1.064, 3.29, 10.769], [2.821, 2.7, 1.95], [6.872, 2.325, 8.572], [3.331, 5.349, 3.701], [6.255, 5.202, 5.246], [5.801, 2.246, 5.744], [3.68, 10.97, 1.51], [8.087, 3.019, 4.499], [9.459, 5.178, 3.007], [9.265, 9.371, 7.439], [1.356, 3.11, 7.983], [9.492, 1.257, 7.252], [0.672, 6.698, 2.431], [5.998, 6.771, 2.558], [10.989, 3.073, 5.723], [2.847, 2.572, 5.118], [5.99, 9.021, 0.93], [0.995, 8.937, 9.845], [3.774, 1.884, 10.324], [9.265, 1.686, 10.91], [10.2, 5.58, 0.263]], "O": [[9.987, 0.501, 4.477], [9.057, 6.515, 6.416], [1.866, 5.152, 6.362], [2.439, 10.893, 9.323], [10.946, 0.305, 9.686], [7.284, 11.112, 6.627], [7.629, 3.466, 1.718], [9.657, 2.337, 2.46], [6.642, 7.913, 6.619], [8.039, 7.082, 8.974], [0.55, 4.109, 2.111], [0.428, 5.81, 9.019], [1.505, 7.363, 4.898], [4.072, 3.158, 8.011], [8.187, 11.203, 9.118], [2.611, 5.181, 0.893], [4.113, 7.037, 5.916], [5.349, 3.62, 3.448], [5.567, 5.844, 8.115], [3.01, 4.994, 9.312], [4.626, 9.421, 3.712], [7.252, 0.615, 1.516], [3.523, 8.439, 8.783], [5.035, 6.675, 10.729], [9.02, 9.865, 0.344], [5.198, 10.646, 9.989], [10.469, 8.357, 4.08], [1.875, 9.556, 7.095], [1.503, 9.389, 3.201], [5.636, 4.111, 10.397]], "Si": [[8.651, 10.922, 7.542], [10.745, 5.472, 1.868], [1.797, 3.787, 1.058], [0.737, 7.95, 3.579], [8.758, 3.64, 3.024], [6.439, 3.516, 4.887], [2.164, 9.331, 8.66]], "Sr": [[4.132, 9.463, 6.162], [0.684, 1.883, 3.386], [10.795, 5.591, 5.241], [5.357, 2.577, 1.151], [5.949, 8.433, 9.193], [10.245, 10.233, 2.558], [8.192, 7.181, 4.209], [2.303, 7.06, 10.583], [10.133, 7.732, 9.88], [11.105, 9.925, 5.985], [7.09, 0.32, 4.216], [7.621, 5.586, 0.405], [7.852, 4.804, 7.76]]}}, "run_times": ["melt and quench on the learned potential PET-MAD-S 1.6 (with VASP's single points, to correct its pressure), 6 runs (97 to 104 atoms): 5,603 to 7,976 s each on 4 vCPUs (AMD EPYC).", "r²SCAN+rVV10 relaxation in VASP, 6 runs (97 to 104 atoms): 249 to 495 s each on 16 vCPUs (AMD EPYC).", "r²SCAN response to a field in VASP, 4 runs (97 to 104 atoms): 796 to 2,337 s each on 16 vCPUs (AMD EPYC, Intel Xeon).", "r²SCAN+rVV10 force constants in VASP, 4 runs (97 to 104 atoms): 403 to 701 s each on 16 vCPUs (AMD EPYC, Intel Xeon).", "r²SCAN+rVV10 elastic constants in VASP, 6 runs (97 to 104 atoms): 475 to 977 s each on 16 vCPUs (AMD EPYC, Intel Xeon).", "HSE06 levels in VASP, 4 runs (97 to 104 atoms): 87 to 143 s each on 16 vCPUs (AMD EPYC).", "r²SCAN optical spectrum in VASP, 4 runs (97 to 104 atoms): 234 to 587 s each on 16 vCPUs (AMD EPYC, Intel Xeon)."]}